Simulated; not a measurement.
{"formula": "NbVZn4", "space_group": "F-43m", "property": "plasma frequency and Fermi velocity", "method": {"name": "r²SCAN", "program": "The DFT code and BoltzTraP2 26.3.1", "known_error": "In our tests on 28 metals, its plasma frequencies missed the measured ones by 13% in the median and were mostly too high, most of all in the magnets Fe and FeSn, at 1.7 and 2.6 times the measured."}, "notes": ["BoltzTraP2 interpolated the bands from 220 irreducible k-points. The sums over the Fermi surface are at 300 K, without spin–orbit coupling. The plasma frequency is Drude's, unscreened. All electrons are taken to have one mean free path λ, which isn't calculated. Correlations that make electrons heavier are left out.", "These are the figures of the magnetic order that is given, and can change much with that order.", "The remaining notes are on the crystal's structure and ground state.", "r²SCAN can give a metal moments that are too large, or that the real one lacks, and can choose the wrong order."], "values": {"plasma_frequency_eV": 2.85, "rms_fermi_velocity_1e5_m_per_s": 2.3, "resistivity_times_mean_free_path_1e-16_ohm_m2": 16.5, "spin_polarisation_of_current_percent": 11}, "structure": {"cell": {"a": 6.994}, "sites": [["Nb", "4a", 0, 0, 0], ["V", "4c", 0.25, 0.25, 0.25], ["Zn", "16e", 0.6247, 0.6247, 0.6247]], "relaxed_in": "r²SCAN", "starting_structure": "a calculated one from the Alexandria database"}, "ground_state": {"method": "r²SCAN", "program": "dft", "energy_above_hull_meV_per_atom": 60, "magnetic_order": "ferrimagnetic"}, "notes_on_the_results": {"notes": ["The mean plasma frequency is 2.12 eV for the majority spin and 1.90 eV for the minority spin, which add in squares. In these sums the two spins have 0.18 and 0.66 states per eV and atom, with root-mean-square velocities of 3.69 and 1.73 × 10⁵ m/s. With one relaxation time, the current's spin polarisation is 11%, in favour of the majority spin."]}, "run_times": {"this_property": ["r²SCAN single point with band energies, 2 runs (6 atoms, 1,024 k-points, spin-polarised): 19 s (bands at 45 k-points) and 22 s (bands at 84 k-points) on 4 vCPUs (AMD EPYC).", "r²SCAN single point with band energies, 3 runs (6 atoms, 1,024 k-points, spin-polarised): from 13 s (bands at 220 k-points) to 26 s (bands at 320 k-points) on 16 vCPUs (AMD EPYC), summing to 55 s.", "BoltzTraP2, band interpolation and Boltzmann transport, 3 runs (6 atoms): from 5 s (6 bands, 45 irreducible k-points) to 5 s (6 bands, 220 irreducible k-points) on 4 vCPUs (AMD EPYC), summing to 15 s.", "Together these used 18 vCPU-minutes."]}}